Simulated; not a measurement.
{"formula": "Cs2KRh(CN)6", "space_group": "P2_1/c", "property": "surface energy and band edges", "of": {"face": "(0 1 0)", "termination": "N, with CN at 0.94 Å and C at 1.53 Å beneath it as cut"}, "method": {"name": "r²SCAN on a slab, with HSE06 for the band edges that are marked so", "program": "dft", "known_error": "In our tests on ten faces, ionisation energies were on average 0.4 eV off in HSE06 and 0.8 in r²SCAN, and up to 1.1 and 1.7 too low (MgO), and seven faces' affinities 0.3 and 0.4 eV off on average, and up to 0.9 and 1.2; the surface energy is untested."}, "notes": ["The band edges are the crystal's own, and leave out the face's states in the gap.", "The cut isn't flat, but goes round some atoms.", "The cut breaks 6.9 Cs–N (3.22 to 3.69 Å) and 4.6 K–N (2.82 to 2.85 Å) bonds per nm², for the two new faces together.", "The slab is bare and stoichiometric. A learned potential (PET-OMat) chose its cut and starting positions, from which r²SCAN relaxed it, with its middle held. A reconstruction may have been missed.", "The remaining notes are on the crystal's structure and ground state.", "The gap in r²SCAN is typically 20 to 30% too narrow, by our tests."], "values": {"surface_energy_J_per_m2": 0.23, "ionisation_energy_eV": 7.97, "electron_affinity_eV": 2.14, "ionisation_energy_hse06_eV": 8.71, "electron_affinity_hse06_eV": 1.55, "gap_at_face_eV": 5.3, "filled_surface_states_above_valence_top_eV": 0.53, "tensile_surface_stress_averaged_over_directions_N_per_m": -0.1, "outer_atoms_move_out_from_slab_middle_A": {"N": -0.16}}, "structure": {"cell": {"a": 7.741, "b": 8.268, "c": 13.523, "beta": 124.19}, "sites": [["Cs", "4e", 0.2225, 0.0741, 0.748], ["K", "2a", 0, 0, 0], ["Rh", "2d", 0.5, 0, 0.5], ["C", "4e", 0.2537, 0.1315, 0.465], ["C", "4e", 0.3265, 0.7018, 0.9548], ["C", "4e", 0.4103, 0.0261, 0.33], ["N", "4e", 0.108, 0.2059, 0.4421], ["N", "4e", 0.2234, 0.6828, 0.4276], ["N", "4e", 0.3594, 0.0451, 0.232]], "relaxed_in": "r²SCAN", "starting_structure": "a calculated one from the Open Quantum Materials Database", "slab": {"atoms": 96, "thickness_A": 24.8, "surface_cell": {"a": 7.74, "b": 11.19, "gamma": 90.7}}}, "ground_state": {"method": "r²SCAN", "program": "dft", "energy_above_hull_meV_per_atom": 1, "magnetic_order": "none"}, "run_times": {"this_property": ["The learned potential PET-OMat, first guess at the structure, which DFT may not use (32 atoms): 9 s on 4 vCPUs (AMD EPYC).", "The learned potential PET-OMat, screening and relaxations of candidate slabs, 3 runs (at most 128 atoms): from 2.6 min (1 face) to 18 min (13 faces) on 16 vCPUs (AMD EPYC), summing to 24 min.", "r²SCAN relaxation in a fixed cell, 6 runs (cell with vacuum): from 59 s (32 atoms, 6 k-points, 5 steps) to 9.3 min (96 atoms, 6 k-points, 5 steps) on 16 vCPUs (AMD EPYC), summing to 32 min.", "r²SCAN single point, 10 runs: from 6 s (32 atoms, 3×3×3 k-mesh) to 2.0 min (96 atoms, 6 k-points, cell with vacuum) on 16 vCPUs (AMD EPYC), summing to 9.1 min.", "r²SCAN single point, 2 runs (32 atoms): 24 s (4 k-points, cell with vacuum) and 33 s (18 k-points) on 4 vCPUs.", "r²SCAN single point with band energies, 3 runs (cell with vacuum): from 4.2 min (64 atoms, 9 k-points, bands at 16 k-points) to 6.1 min (96 atoms, 6 k-points, bands at 17 k-points) on 16 vCPUs (AMD EPYC), summing to 16 min.", "r²SCAN single point with band energies, 2 runs (32 atoms, bands at 1 k-point): 37 s (8 k-points) and 39 s (12 k-points) on 4 vCPUs (Intel Xeon).", "HSE06 single point with band energies (32 atoms, 8 k-points, bands at 2 k-points): 4.3 min on 32 vCPUs (Intel Xeon).", "HSE06 single point, 2 runs (4 k-points, cell with vacuum): 6.5 min (32 atoms) and 41 min (64 atoms) on 16 vCPUs (AMD EPYC).", "HSE06 single point (64 atoms, 4 k-points, cell with vacuum): 31 min on 32 vCPUs (AMD EPYC).", "Together these used 54 vCPU-hours.", "These runs were for 3 cuts of its faces together."]}}